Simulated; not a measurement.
{"formula": "ZrSe3", "space_group": "P2_1/m", "property": "the band gap in LAK, TASK, mTASK or HLE17, semilocal stand-ins for a hybrid", "method": {"name": "a meta-GGA made for gaps, starting from the crystal as relaxed in r²SCAN+rVV10", "program": "VASP 6.6.1", "settings": {"functional": "mTASK"}, "run_in": "mTASK", "in_general": "Each meta-GGA is self-consistent on the ground state's structure and magnetic order, without spin–orbit coupling. In our tests against measured gaps, mean errors for s–p semiconductors and wide-gap insulators were: TASK +0.1 and −0.5 eV, mTASK +0.4 and +0.5, LAK −0.2 and −2.4, HLE17 −0.3 and −1.7, and r²SCAN −0.6 and −2.5. All were low for oxides with empty d shells, and TASK averaged −0.7 in oxides and fluorides. VASP gives the levels, and our own scripts find the band edges. Any check in GPAW calls Libxc through a wrapper of our own for LAK and HLE17, and makes some of its PAW files afresh."}, "values": {"band_gap_in_mTASK_in_eV": 1.09, "excess_of_the_least_direct_gap_over_the_band_gap_in_mTASK_in_eV": 0.31}, "structure": {"cell": {"a": 5.438, "b": 3.762, "c": 9.494, "beta": 97.56}, "sites": [["Zr", "2e", 0.2144, 0.25, 0.3435], ["Se", "2e", 0.0446, 0.25, 0.8267], ["Se", "2e", 0.6141, 0.25, 0.8326], ["Se", "2e", 0.737, 0.25, 0.4456]], "relaxed_in": "r²SCAN+rVV10", "starting_structure": "a measured one from the Crystallography Open Database"}, "notes_on_the_results": {"notes": ["Band gap in mTASK, by VASP, on the structure that r²SCAN+rVV10 gave: 1.09 eV, indirect, from a point near k = (0.06, 0, 0) to the zone-boundary point k = (0.5, 0, 0). The least direct gap is 1.40 eV, at the zone-boundary point k = (0.5, 0, 0). Here k is in the reciprocal axes of the conventional cell.", "Band gap in r²SCAN+rVV10 itself, by our DFT code in the ground state: 0.61 eV, indirect, from a point near k = (0.1, 0, −0.01) to the zone-boundary point k = (0.5, 0, 0)."]}, "run_times": {"this_calculation": ["VASP, mTASK ground state and band-edge search (8 atoms, 120 k-points): 2.3 min on 16 vCPUs (AMD EPYC)."]}}